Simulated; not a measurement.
{"formula": "Sc5CoIn4", "space_group": "P4/mmm", "property": "electric field gradients and quadrupole couplings", "method": {"name": "r²SCAN", "program": "dft", "known_error": "In our tests on 74 crystals, none a known magnet or with a U, 83 quadrupole couplings lay typically 10% from the measured ones, but small ones can be far off, and in four salts with nearly degenerate d orbitals Fe's Mössbauer splittings were mostly 1.6 to 3 times too large."}, "notes": ["The gradients are for atoms at rest. Vzz is the tensor's principal value of largest size. A coupling is the size of eQVzz/h, for the isotope's tabulated quadrupole moment Q (Stone, IAEA, INDC(NDS)-0833, 2021). A site's number counts its element's sites in the structure's order.", "Spin–orbit coupling is left out, which can move the gradients at and beside In. In our tests it moved some heavy elements' by next to nothing, and Bi's in Bi₂Se₃ by over half.", "The gradients are those of the magnetic state, whose order, uneven filling of the orbitals or slight distortion can give a site a gradient or an asymmetry that the structure's symmetry forbids. Where it makes a site's atoms differ, the largest is given. An NQR line leaves out the hyperfine field of that order, which would split it.", "The remaining notes are on the crystal's structure and ground state.", "r²SCAN puts the magnetic metals Cr, Fe and Co too low in energy beside many of their compounds, so one that has been made can seem unstable, most of all where that element is among its competing phases.", "r²SCAN can give a metal moments that are too large, or that the real one lacks, and can choose the wrong order."], "caution": "Some of these results are doubtful; see the notes after them.", "structure": {"cell": {"a": 3.249, "c": 19.94}, "sites": [["Sc", "1a", 0, 0, 0], ["Sc", "2g", 0, 0, 0.2141], ["Sc", "2g", 0, 0, 0.4247], ["Co", "1d", 0.5, 0.5, 0.5], ["In", "2h", 0.5, 0.5, 0.1069], ["In", "2h", 0.5, 0.5, 0.3188]], "relaxed_in": "r²SCAN", "starting_structure": "a calculated one from the Alexandria database"}, "values": {"sites": {"Sc1": {"Vzz_1e21_V_per_m2": 1.31, "asymmetry": 0.0, "isotope": "45Sc", "quadrupole_coupling_size_MHz": 6.98, "highest_NQR_line_MHz": 1.5}, "Sc2": {"Vzz_1e21_V_per_m2": 1.4, "asymmetry": 0.0, "isotope": "45Sc", "quadrupole_coupling_size_MHz": 7.44, "highest_NQR_line_MHz": 1.59}, "Sc3": {"Vzz_1e21_V_per_m2": 0.9, "asymmetry": 0.0, "isotope": "45Sc", "quadrupole_coupling_size_MHz": 4.8, "highest_NQR_line_MHz": 1.03}, "Co": {"Vzz_1e21_V_per_m2": 3.78, "asymmetry": 0.0, "isotope": "59Co", "quadrupole_coupling_size_MHz": 38.4, "highest_NQR_line_MHz": 8.23}, "In1": {"Vzz_1e21_V_per_m2": -11.7, "asymmetry": 0.0, "Vzz_axis": "along c", "isotope": "115In", "quadrupole_coupling_size_MHz": 219, "highest_NQR_line_MHz": 36.5}, "In2": {"Vzz_1e21_V_per_m2": -9.04, "asymmetry": 0.0, "Vzz_axis": "along c", "isotope": "115In", "quadrupole_coupling_size_MHz": 169, "highest_NQR_line_MHz": 28.1}}}, "ground_state": {"method": "r²SCAN", "program": "dft", "energy_above_hull_meV_per_atom": 3, "magnetic_order": "ferrimagnetic", "kind_of_order_is_decided_in_this_method": false}, "notes_on_the_results": {"notes": ["By Löwdin's projections, In1's p orbital along the axis of Vzz holds 1.01 electrons, and the two across it 0.77 each on average; In2's p orbital along the axis of Vzz holds 1.02 electrons, and the two across it 0.79 each on average. These counts move charge from anions to cations, so they compare only between sites with like neighbours, and to about 0.03 electron. In our tests such counts followed large changes of a gradient, but not always those of about 10%.", "At Sc1, Sc2, Sc3 and Co, a coarser mesh of k-points may change the gradient by up to a quarter, or by 0.04 × 10²¹ V/m² where it is small.", "The remaining notes are on the crystal's structure and ground state.", "The magnetic order is undecided, since the lowest states are too close to rank with confidence."]}, "run_times": {"this_property": ["r²SCAN single point with electric field gradients, 2 runs (10 atoms, spin-polarised): 43 s (900 k-points) and 71 s (1,944 k-points) on 16 vCPUs (AMD EPYC).", "r²SCAN single point (10 atoms, 484 k-points, spin-polarised): 30 s on 16 vCPUs (AMD EPYC).", "Together these used 38 vCPU-minutes."]}}